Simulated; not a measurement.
{"formula": "AgIr2F11", "space_group": "I4/mcm", "property": "relaxed structure and formation energy", "method": {"name": "r²SCAN", "program": "our DFT code", "known_error": "On oxides and halides in our tests, it missed measured formation enthalpies by 0.07 eV per atom and volumes by 1% on average. Its competing phases and elements may have used any of our builds. Put on one zero, their energies agreed within 0.13 meV per atom in nine of ten, but about one magnetic run in fifty ended in another state."}, "notes": ["A learned potential took the relaxation's first steps, and DFT finished it. No distortion of lower symmetry was looked for, except any that an order of spins or orbitals brings, so the crystal may be unstable against one.", "The values with spin–orbit coupling rest on a further run, with no atom moved and the spins started along c. All the others leave it out. In our tests on six compounds, our DFT code and VASP differed by 0.01 eV per atom on average in the coupling's effect on the formation energy.", "The hull is built from a list of measured and predicted phases of these elements, in the same method. Most of those were relaxed by a learned potential and then loosely by DFT, which in a few left the potential's cell as it was.", "In our tests the cohesive energies of 22 transition metals missed by 0.4 eV per atom on average, and a compound carries its elements' errors in proportion.", "A label such as F1 counts that element's sites, in the structure's order.", "The formation energy is relative to fcc Ag, fcc Ir and F₂ molecules.", "Our list of phases has no other structure of this formula, so none was compared.", "Its gap is called direct or indirect in the zone of the magnetic cell, which is twice as large as the crystal's primitive cell and folds its bands.", "Its band edges weren't searched for again with spin–orbit coupling, so its gap with that may be too wide. Its two gaps alone don't show whether spin–orbit coupling has inverted the bands.", "With spin–orbit coupling a gap in r²SCAN is usually too narrow, unless the bands are inverted, so it needn't be nearer the real one than the gap without.", "The magnetic orders were compared without spin–orbit coupling, which is strong on Ir, and can change which is lowest.", "r²SCAN can choose the wrong magnetic order, or give one to a crystal that really has none."], "caution": "Some of these results are doubtful; see the notes after them.", "structure": {"cell": {"a": 9.002, "c": 10.402}, "sites": [["Ag", "4a", 0, 0, 0.25], ["Ir", "8h", 0.1566, 0.6566, 0], ["F", "4d", 0, 0.5, 0], ["F", "8h", 0.3015, 0.8015, 0], ["F", "32m", 0.0544, 0.237, 0.3716]], "relaxed_in": "r²SCAN", "before_relaxation": {"source": "a calculated one from the Alexandria database", "space_group": "I4/mcm", "cell": {"a": 9.228, "c": 10.565}, "sites": [["Ag", "4a", 0, 0, 0.25], ["Ir", "8h", 0.1549, 0.6549, 0], ["F", "4d", 0, 0.5, 0], ["F", "8h", 0.2983, 0.7983, 0], ["F", "32m", 0.0531, 0.2402, 0.3719]]}}, "values": {"formation_energy_eV_per_atom": -1.582, "energy_above_hull_meV_per_atom": 26, "cohesive_energy_eV_per_atom": 3.5, "band_gap_eV": 0.21, "gap_is_direct": true, "least_direct_gap_eV": 0.21, "density_g_per_cm3": 5.53, "volume_Å3_per_atom": 15.05, "magnetic_order": "antiferromagnetic", "kind_of_order_is_decided_in_this_method": true, "net_moment_μB_per_formula_unit": 0.0, "formation_energy_with_spin_orbit_eV_per_atom": -1.605, "band_gap_with_spin_orbit_eV": 0.11, "dimensions_of_bonding": 3, "is_polar": false, "nearest_neighbours_Å": {"Ir–F": 1.84, "Ag–F": 2.53}, "neighbours": {"Ag": "8 F at 2.53 Å", "Ir": "6 F (1 at 1.84, 4 at 1.88 and 1 at 1.99 Å) [IrF₆ octahedron]", "F1": "2 Ir at 1.99 Å (180° apart)", "F2": "1 Ir at 1.84 Å", "F3": "1 Ir at 1.88 Å and 1 Ag at 2.53 Å (Ir–F–Ag 151°)"}, "shortest_distances_of_other_pairs_Å": {"Ir–Ir": 3.99}, "lowest_mixture_of_other_formulas": [{"formula": "AgIrF6", "space_group": "R-3", "share_of_atoms": 0.571, "formation_energy_eV_per_atom": -1.606, "structure_is_from": "OQMD"}, {"formula": "IrF6", "space_group": "Pnma", "share_of_atoms": 0.333, "formation_energy_eV_per_atom": -1.634, "structure_is_from": "the Materials Project"}, {"formula": "IrF3", "space_group": "R-3c", "share_of_atoms": 0.095, "formation_energy_eV_per_atom": -1.534, "structure_is_from": "the Materials Project"}], "energy_above_that_mixture_meV_per_atom": 26}, "notes_on_the_results": {"notes": ["Through its 8 F, Ag shares corners with 8 Ir. Through its 6 F, Ir shares corners with 4 Ag and 1 Ir (Ir–F–Ir 180°).", "Without a U, the gap in r²SCAN of a compound with moments on an open d shell can be several times too narrow."]}, "run_times": {"relaxation_and_ground_state": ["The learned potential PET-MAD, first guess at the structure, which DFT may not use (28 atoms): 14 s on 4 vCPUs (AMD EPYC).", "Our DFT code, r²SCAN single point, 2 runs (28 atoms): 14 s (75 k-points, light settings) and 22 s (3×3×3 k-mesh, spin-polarised) on 4 vCPUs (AMD EPYC).", "Our DFT code, r²SCAN single point, 12 runs (spin-polarised): from 7 s (28 atoms, 75 k-points, light settings) to 53 s (112 atoms, 16 k-points, light settings) on 16 vCPUs (AMD EPYC), summing to 4.4 min.", "Our DFT code, r²SCAN relaxation, 8 runs (spin-polarised): from 15 s (28 atoms, 96 k-points, 2 steps) to 56 s (56 atoms, 32 k-points, 7 steps) on 16 vCPUs (AMD EPYC), summing to 4.6 min.", "Our DFT code, r²SCAN single point with band energies, 3 runs (56 atoms, spin-polarised): from 29 s (3×3×3 k-mesh, bands at 12 k-points) to 70 s (48 k-points, bands at 43 k-points) on 16 vCPUs (AMD EPYC), summing to 2.3 min.", "Our DFT code, r²SCAN+SOC single point with band energies (56 atoms, 3×3×3 k-mesh, bands at 12 k-points): 1.8 min on 16 vCPUs (AMD EPYC).", "Together these used 3.6 vCPU-hours."]}}